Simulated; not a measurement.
{"formula": "Li3AgPu2Se6", "space_group": "C2/m", "property": "refractive index and optical absorption", "method": {"name": "r²SCAN by independent particles, moved to HSE06's gap, without excitons, local fields, phonons or spin–orbit coupling", "program": "dft", "known_error": "We have no test on magnets, and in our tests on 54 other crystals with direct gaps over 1.2 eV, it missed the refractive index measured below the gap by 3% on average."}, "notes": ["Spin–orbit coupling, which is left out, splits a partly filled f shell, and may change the gap and this spectrum markedly.", "The onsets share the error of HSE06's gap. We have no test on such magnets, and in our tests on four magnetic dioxides of actinides HSE06 missed the measured gap by 0.3 eV on average.", "The remaining notes are on the crystal's structure and ground state.", "A partly filled 5f shell has several states in r²SCAN, and a calculation can end in one that is up to 0.1 eV per atom above the lowest, with another gap and another ranking of the magnetic orders.", "r²SCAN puts the filled 5f levels of plutonium too high and the empty ones too low, so the real gap may be much wider than r²SCAN's.", "r²SCAN can choose the wrong magnetic order, or give one to a crystal that really has none."], "caution": "Some of these results are doubtful; see the notes after them.", "values": {"refractive_index_at_long_wavelengths": 3.28, "electronic_permittivity": 10.8, "refractive_index_at_589_nm": 2.48, "refractive_index_at_589_nm_by_polarisation": {"along b": 2.24, "at 7° from a": 2.41, "nearly perpendicular to the ab plane": 2.81}, "birefringence_at_long_wavelengths": 0.718, "birefringence_at_589_nm": 0.569, "abbe_number": null, "onset_of_direct_absorption_at_1_per_μm_eV": 0.99, "onset_above_band_gap_eV": 0.21, "onset_of_direct_absorption_at_10_per_μm_eV": 1.06, "direct_absorption_at_589_nm_per_μm": 15, "efficiency_of_an_ideal_solar_cell_0.5_μm_thick_by_direct_absorption_percent": 22.2}, "structure": {"cell": {"a": 6.962, "b": 12.21, "c": 6.872, "beta": 110.17}, "sites": [["Li", "2a", 0, 0, 0], ["Li", "4g", 0, 0.3362, 0], ["Ag", "2d", 0, 0.5, 0.5], ["Pu", "4h", 0, 0.1659, 0.5], ["Se", "4i", 0.241, 0, 0.7592], ["Se", "8j", 0.2459, 0.1713, 0.249]], "relaxed_in": "r²SCAN", "starting_structure": "a calculated one from the Alexandria database"}, "ground_state": {"method": "r²SCAN", "program": "dft", "energy_above_hull_meV_per_atom": 26, "magnetic_order": "antiferromagnetic"}, "notes_on_the_results": {"notes": ["Every transition is moved up by 0.63 eV, which makes the least direct gap 0.98 eV, as in HSE06. The band gap in HSE06 is 0.78 eV, and without phonons nothing is absorbed between the two.", "The transition across r²SCAN's least direct gap is forbidden or nearly so: its Kane energy 2|p|²/m is under 0.01 eV. The first transition at that point whose mean Kane energy is 1 eV or more lies 2.72 eV higher. But absorption is strong just above that gap, so the transition across the least direct gap doesn't describe the edge.", "The polarisations' onsets lie close together: their spread, from where one reaches 1 per μm to where all do, is 0.06 eV.", "Up to 8 eV, the mean ε₂, smoothed by 0.1 eV, has peaks of 11 at 1.3 eV and 6.1 at 3.8 eV.", "Light of 589 nm lies above the direct gap, so the index there is the real part of a complex one, which we haven't tested and which can change fast with the wavelength. The mean index rises by 0.1600 from 656 to 486 nm, for an Abbe number of 9.3, which doesn't count, since the crystal absorbs at or near those wavelengths.", "Sunlight (AM1.5G) offers 56.0 mA/cm² above the band gap of 0.78 eV, of which a film 500 nm thick on a mirror, with no reflection at its front, absorbs 49.0 by direct transitions. With only the radiative loss of a perfect absorber with that gap, a film's efficiency would be 22.2%. That is as uncertain as the absorption near the edge.", "The shift exceeds the gap that it corrects, so the strength of the absorption near the edge is uncertain. Where that absorption is strong, the index is uncertain too, even at long wavelengths. In a magnet one shift for all transitions is crude, and those within an ion's own shell, which colour many such crystals, are missing. With Pu, spin–orbit coupling could lower the edge by anything from almost nothing to about 1.2 eV, and no value from this spectrum is corrected for that. If p, d or f levels of Pu form a band edge, spin–orbit coupling mixes them, which can brighten a weak or forbidden transition, though not one that parity forbids. r²SCAN misplaces the f levels of Pu, so the transitions from or to them are unreliable.", "The remaining notes are on the crystal's structure and ground state.", "The ground state's moments on plutonium are the spins alone, without the orbital moments that spin–orbit coupling brings. The real moments on plutonium, and their order, may be quite different, or they may vanish.", "The ground state's band edges weren't searched for again with spin–orbit coupling, so its gap with that may be too wide."]}, "run_times": {"this_property": ["HSE06 single point with band energies, 3 runs (24 atoms, 18 k-points, spin-polarised): from 22 min (bands at 5 k-points) to 37 min (bands at 4 k-points) on 32 vCPUs (Intel Xeon), summing to 85 min.", "PBEsol+U single point, 2 runs (24 atoms, 9 k-points, spin-polarised): 27 s to 5.3 min each on 4 vCPUs (Intel Xeon).", "PBEsol+U search for the lowest filling of the orbitals (24 atoms, 9 k-points, spin-polarised, light settings): 3.6 min on 4 vCPUs (Intel Xeon).", "r²SCAN single point with independent-particle optics, 2 runs (24 atoms, 80 k-points, spin-polarised): 4.2 min (1 k-point for the optics, 78 empty bands) and 61 min (150 empty bands, k·p interpolation between the k-points) on 16 vCPUs (Intel Xeon).", "Together these used 63 vCPU-hours."]}}